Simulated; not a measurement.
{"formula": "K2PtH6", "space_group": "Fm-3m", "property": "effective masses", "method": {"name": "r²SCAN without spin–orbit coupling or phonons, as the bare bands' conductivity masses, averaged over each edge's carriers at 300 K", "program": "The DFT code and BoltzTraP2 26.3.1", "known_error": "We have no test on bands as narrow as its holes', whose masses depend strongly on the functional, and whose real carriers often hop as small polarons, while in our tests the electrons' masses of 12 semiconductors were 8% off HSE06's."}, "notes": ["The distance to the next band is the least at one k-point, among the states within 0.1 eV of the edge.", "Spin–orbit coupling on its heavy atoms can change the masses markedly.", "Coordinates of k are in the reciprocal axes of the conventional cell.", "The remaining notes are on the crystal's structure and ground state.", "The gap in r²SCAN is typically 20 to 30% too narrow, by our tests.", "With spin–orbit coupling a gap in r²SCAN is usually too narrow, so it needn't be nearer the real one than the gap without."], "values": {"electron_mass_mₑ": 0.58, "electron_density_of_states_mass_mₑ": 1.2, "effective_density_of_conduction_states_at_300_K_per_cm3": 3.2e+19, "conduction_bottom_at": "X", "distance_to_the_next_conduction_band_eV": 2.84, "hole_mass_mₑ": 4.2, "hole_density_of_states_mass_mₑ": 23, "effective_density_of_valence_states_at_300_K_per_cm3": 2.8e+21, "valence_top_at": "near k = (0.55, 0.55, 0)", "distance_to_the_next_valence_band_eV": 0.0}, "structure": {"cell": {"a": 8.114}, "sites": [["K", "8c", 0.25, 0.25, 0.25], ["Pt", "4a", 0, 0, 0], ["H", "24e", 0.2021, 0, 0]], "relaxed_in": "r²SCAN", "starting_structure": "a calculated one from the Materials Project"}, "ground_state": {"method": "r²SCAN", "program": "dft", "energy_above_hull_meV_per_atom": 0, "magnetic_order": "none"}, "run_times": {"this_property": ["r²SCAN single point with band energies, 4 runs (9 atoms, 4×4×4 k-mesh): from 4 s (bands at 1 k-point) to 9 s (bands at 123 k-points) on 4 vCPUs (AMD EPYC), summing to 24 s.", "r²SCAN single point with band energies, 3 runs (9 atoms, 4×4×4 k-mesh): from 3 s to 7 s (both of those: bands at 320 k-points) on 16 vCPUs (AMD EPYC), summing to 14 s.", "BoltzTraP2, band interpolation and Boltzmann transport (9 atoms, 4 bands, 351 irreducible k-points): 16 s on 4 vCPUs (AMD EPYC).", "Together these used 6.4 vCPU-minutes."]}}